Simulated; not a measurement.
{"formula": "Li4Y3BiS8", "space_group": "R-3m", "property": "spin–orbit splittings at the band edges", "method": {"name": "r²SCAN with spin–orbit coupling", "program": "dft", "known_error": "In our tests on 11 semiconductors with no atom heavier than tellurium, r²SCAN's split-off energies were typically 5% under the measured ones (in Carrier and Wei, arXiv:cond-mat/0403409), while its gaps are usually too narrow, and its spin splittings have had only one test against measurement (Sakano et al., arXiv:1205.3005)."}, "notes": ["The bands, and so the gap, were made self-consistent with spin–orbit coupling, with no atom moved.", "The crystal has an inversion, which with time reversal keeps every level twofold, so no band's spins are split.", "Coordinates of k are in the reciprocal axes of the conventional cell.", "The remaining notes are on the crystal's structure and ground state.", "Without spin–orbit coupling, the gap in r²SCAN of a compound of Pb, Bi or Po can be far wider than the real one, as it is in PbTe and Bi₂Te₃.", "With spin–orbit coupling a gap in r²SCAN is usually too narrow, so it needn't be nearer the real one than the gap without."], "structure": {"cell": {"a": 7.86, "c": 18.608}, "sites": [["Li", "3a", 0, 0, 0], ["Li", "9e", 0.5, 0, 0], ["Y", "9d", 0.5, 0, 0.5], ["Bi", "3b", 0, 0, 0.5], ["S", "6c", 0, 0, 0.2494], ["S", "18h", 0.1637, 0.8363, 0.0823]], "relaxed_in": "r²SCAN", "starting_structure": "a calculated one from the Alexandria database"}, "values": {"r²SCAN_gap_without_the_coupling_eV": 2.39, "r²SCAN_gap_with_the_coupling_eV": 2.15, "valence_top_at": "zone-boundary point k = (0, 0.5, 1)", "conduction_bottom_at": "Γ", "valence_spin_splitting_meV": 0, "valence_spin_splitting_coefficient_α_eV_Å": 0, "conduction_spin_splitting_meV": 0, "conduction_spin_splitting_coefficient_α_eV_Å": 0}, "ground_state": {"method": "r²SCAN", "program": "dft", "energy_above_hull_meV_per_atom": 3, "magnetic_order": "none"}, "notes_on_the_results": {"notes": ["Without the coupling, the conduction edge at Γ has three levels within 199 meV. With it, the second pair of levels there lies 212 meV higher than the first, and the third 217 meV higher. The closest fit to one threefold level has a split-off energy of 181 meV. That doesn't count as a value, since the fit misses one of the levels by 85 meV.", "Without the coupling, the valence edge isn't a threefold level that lies clear of the other bands, so it gets no split-off energy."]}, "run_times": {"this_property": ["r²SCAN+SOC single point with band energies (16 atoms, 3×3×3 k-mesh, with a search for the band edges over many further k-points): 10 s on 16 vCPUs (Intel Xeon)."]}}